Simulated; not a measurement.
{"material": "Pt₅Ga₃ on 3C-SiC(001)", "family": "contacts to silicon carbide", "design": {"semiconductor": "3C-SiC", "face": "(001)", "contact": "Pt5Ga3"}, "name": "Pt₅Ga₃ on 3C-SiC(001)", "semiconductor": "3C-SiC", "semiconductor_face": "(001)", "contact": "Pt5Ga3", "contact_structure": "relaxed from COD 1523253", "contact_space_group": "Cmmm", "spin": "none, so any magnetic order is left out", "terminating_element": null, "segregated_element": null, "method": "Periodic cells of alternating semiconductor and contact, each with two interfaces and its own orientation of the contact, which takes the strain. The learned potential PET-MAD chose each cell's endings and arrangement. Our DFT code then relaxed all but the semiconductor's middle in r²SCAN (PAW, 480 eV). A barrier joins r²SCAN's Fermi level to the bulk's HSE06 band edges through the electrostatic potential in that middle, with spin–orbit coupling in the valence edge. It and the interface energy are means of the cell's two interfaces. The interface energy is against the bulk semiconductor and the strained contact, whose strain energy is the learned potential's, at the chemical potentials given, which are in the middle of any range that is left free, and against the pure element for any added atoms. That with no reservoir has each cell at the potentials that favour it least, of those that the two crystals allow. A relaxation has settled once its forces are under 0.12 eV/Å and the next step promises under 0.03 eV, or once they are under 0.35 eV/Å and two steps have gained under 0.03 eV.", "check_against_measurements": {"summary": "This method failed its comparison with measurements on such contacts. Against 8 published barriers of cleanly laid or reacted contacts on bare 6H-SiC, it was 0.39 eV off (root mean square), and 0.18 eV too high on average. Seven more, on oxygen-covered 3C-SiC, were 0.71 eV too low. Over all 15, the difference between two contacts was 0.51 eV off, which is worse than the 0.41 eV of predicting none, and had the right sign in only 12 of 23 pairs that differ by 0.2 eV or more. Most compounds, and interface energies, are unchecked. The calculated gaps are 0.11 to 0.14 eV under the measured ones in Hara's thesis (Kyoto University). So these values are this method's, and aren't known to be a real contact's.", "properties": {}}, "notes": ["with one cell, the barrier is that of the arrangement found, and another search could give a different one", "every interface is clean and at 0 K; the search lets the outer 3 to 4 Å of each crystal mix, which for a reactive metal can take up most or all of the contact, as that may be only 11 Å thick", "the search is short and can miss the lowest arrangement, and the barriers have no image lowering or band bending", "the k-mesh is shifted to leave out the zone's centre, so states at a band's very edge aren't sampled; a negative barrier means that the Fermi level lies in the band, and its size is rough", "VASP supplied the band edges' small steps from the k-mesh to the true extrema, and the spin–orbit shift"], "electron_barrier_eV": 0.68, "hole_barrier_eV": 1.54, "hse06_band_gap_eV": 2.22, "interface_energy_J_per_m2": 0.51, "interface_energy_with_no_reservoir_J_per_m2": 0.99, "values_are": "means over the cells", "cells_without_a_result": 0, "barrier_standard_error_eV": 0.27, "barrier_standard_error_is": "from the 0.27 eV by which such a contact's cells usually scatter", "chemical_potentials_against_the_elements_eV": {"Si": -0.36, "C": -0.36, "Pt": -0.47, "Ga": -0.78}, "cells": [{"contact_face": "(111)", "contact_strains_percent": [4.6, -2.3], "area_angstrom2": 75.8, "formula": "C80Ga26Pt47Si88", "electron_barrier_eV": 0.68, "hole_barrier_eV": 1.54, "interface_energy_J_per_m2": 0.51, "k_mesh": [4, 2, 1], "largest_force_eV_per_angstrom": 0.104, "relaxation_settled": true, "thickest_mixed_layer_angstrom": 0.0, "contact_atoms": 73, "contact_atoms_over_3.6_angstrom_from_the_semiconductors": 50, "structure_from_the_learned_potential": {"lattice_angstrom": [[3.079, 6.157, 0.0], [-9.236, 6.157, 0.0], [-2.501, 2.554, 38.78]], "species": ["Pt", "Ga", "Pt", "Pt", "Pt", "Ga", "Ga", "Pt", "Pt", "Ga", "Ga", "Ga", "Pt", "Pt", "Pt", "Pt", "Pt", "Pt", "Pt", "Pt", "Si", "Si", "Si", "Si", "Si", "Si", "Si", "Si", "C", "C", "C", "C", "C", "C", "C", "C", "Si", "Si", "Si", "Si", "Si", "Si", "Si", "Si", "C", "C", "C", "C", "C", "C", "C", "C", "Si", "Si", "Si", "Si", "Si", "Si", "Si", "Si", "C", "C", "C", "C", "C", "C", "C", "C", "Si", "Si", "Si", "Si", "Si", "Si", "Si", "Si", "C", "C", "C", "C", "C", "C", "C", "C", "Si", "Si", "Si", "Si", "Si", "Si", "Si", "Si", "C", "C", "C", "C", "C", "C", "C", "C", "Si", "Si", "Si", "Si", "Si", "Si", "Si", "Si", "C", "C", "C", "C", "C", "C", "C", "C", "Si", "Si", "Si", "Si", "Si", "Si", "Si", "Si", "C", "C", "C", "C", "C", "C", "C", "C", "Si", "Si", "Si", "Si", "Si", "Si", "Si", "Si", "C", "C", "C", "C", "C", "C", "C", "C", "Si", "Si", "Si", "Si", "Si", "Si", "Si", "Si", "C", "C", "C", "C", "C", "C", "C", "C", "Si", "Si", "Si", "Si", "Si", "Si", "Si", "Si", "C", "C", "C", "C", "C", "C", "C", "C", "Si", "Si", "Si", "Si", "Si", "Si", "Si", "Si", "Pt", "Pt", "Pt", "Pt", "Pt", "Pt", "Pt", "Pt", "Ga", "Ga", "Pt", "Ga", "Ga", "Ga", "Ga", "Pt", "Pt", "Ga", "Ga", "Pt", "Pt", "Pt", "Pt", "Pt", "Pt", "Pt", "Pt", "Ga", "Ga", "Pt", "Pt", "Ga", "Ga", "Ga", "Ga", "Pt", "Pt", "Pt", "Pt", "Pt", "Pt", "Pt", "Pt", "Ga", "Ga", "Pt", "Pt", "Ga", "Ga", "Ga", "Ga", "Pt", "Pt"], "cartesian_positions_angstrom": [[1.209, 6.701, -17.288], [-4.742, 9.612, -17.004], [-1.232, 8.221, -17.298], [-5.403, 11.971, -17.045], [-0.856, 4.796, -16.737], [1.733, 4.244, -16.482], [-3.274, 7.659, -15.966], [-6.283, 7.792, -16.398], [-5.946, 4.732, -16.082], [-0.132, 1.488, -15.465], [-3.275, 4.677, -15.676], [0.255, 7.732, -15.204], [-1.644, 9.143, -14.366], [-1.368, 3.46, -14.323], [1.544, 5.744, -14.294], [-7.595, 9.038, -14.264], [-7.655, 6.059, -14.287], [-4.643, 9.32, -14.273], [-4.664, 6.402, -14.28], [-1.63, 6.236, -14.31], [-3.062, 3.108, -12.636], [-0.015, 6.126, -12.58], [-6.141, 12.264, -12.566], [0.055, 3.072, -12.526], [-6.18, 6.18, -12.506], [-3.095, 9.276, -12.532], [-3.132, 6.217, -12.531], [-6.117, 9.228, -12.485], [0.016, 7.709, -11.51], [-3.095, 4.632, -11.481], [-0.009, 1.516, -11.466], [0.002, 4.617, -11.435], [-6.153, 4.636, -11.419], [-6.152, 10.772, -11.408], [-6.161, 7.699, -11.397], [-3.087, 7.732, -11.425], [-1.546, 1.54, -10.377], [-1.524, 7.711, -10.377], [-1.552, 4.621, -10.371], [1.537, 4.624, -10.338], [-4.61, 4.624, -10.351], [-7.712, 7.695, -10.34], [-4.613, 10.78, -10.327], [-4.615, 7.705, -10.323], [-1.537, 6.166, -9.285], [1.535, 6.168, -9.267], [-1.546, 3.079, -9.282], [-4.608, 3.082, -9.271], [1.527, 3.081, -9.259], [-7.7, 6.163, -9.251], [-4.617, 9.242, -9.246], [-4.612, 6.158, -9.256], [3.072, 6.163, -8.165], [-3.076, 3.08, -8.174], [-3.07, 6.162, -8.173], [-0.003, 6.163, -8.176], [-6.163, 9.238, -8.164], [-0.011, 3.083, -8.172], [-3.07, 9.237, -8.167], [-6.155, 6.16, -8.164], [-6.158, 7.699, -7.078], [-3.074, 4.62, -7.085], [-0.006, 1.545, -7.08], [-0.002, 7.699, -7.083], [-6.162, 10.779, -7.079], [-0.005, 4.623, -7.086], [-3.074, 7.698, -7.081], [-6.154, 4.62, -7.08], [-1.542, 1.541, -5.988], [-1.539, 4.62, -5.989], [1.535, 4.62, -5.99], [-7.699, 7.699, -5.988], [-4.616, 7.697, -5.989], [-4.614, 4.62, -5.99], [-1.538, 7.698, -5.988], [-4.618, 10.776, -5.99], [1.538, 6.158, -4.901], [-1.54, 3.08, -4.901], [-4.618, 9.237, -4.902], [-7.697, 6.158, -4.902], [-7.698, 9.238, -4.901], [-1.539, 6.159, -4.901], [-4.617, 3.081, -4.901], [-4.617, 6.158, -4.901], [-6.157, 9.236, -3.81], [0.0, 0.0, -3.81], [-3.079, 6.157, -3.81], [-3.079, 9.236, -3.81], [-6.157, 6.157, -3.81], [0.0, 3.079, -3.81], [0.0, 6.157, -3.81], [-3.079, 3.079, -3.81], [-6.157, 10.775, -2.721], [0.0, 1.539, -2.721], [-3.079, 7.696, -2.721], [-6.157, 4.618, -2.721], [-6.157, 7.696, -2.721], [0.0, 4.618, -2.721], [0.0, 7.696, -2.721], [-3.079, 4.618, -2.721], [-4.618, 7.696, -1.633], [-4.618, 10.775, -1.633], [-1.539, 4.618, -1.633], [-1.539, 7.696, -1.633], [-4.618, 4.618, -1.633], [-7.696, 7.696, -1.633], [1.539, 4.618, -1.633], [-1.539, 1.539, -1.633], [-4.618, 9.236, -0.544], [-7.696, 6.157, -0.544], [-1.539, 6.157, -0.544], [-4.618, 3.079, -0.544], [-4.618, 6.157, -0.544], [1.539, 3.079, -0.544], [1.539, 6.157, -0.544], [-1.539, 3.079, -0.544], [-3.079, 6.157, 0.544], [-3.079, 9.236, 0.544], [0.0, 3.079, 0.544], [0.0, 6.157, 0.544], [-3.079, 3.079, 0.544], [-6.157, 6.157, 0.544], [-6.157, 9.236, 0.544], [0.0, 0.0, 0.544], [-3.079, 7.696, 1.633], [-6.157, 4.618, 1.633], [0.0, 4.618, 1.633], [0.0, 7.696, 1.633], [-3.079, 4.618, 1.633], [-6.157, 7.696, 1.633], [-6.157, 10.775, 1.633], [0.0, 1.539, 1.633], [-1.539, 4.618, 2.721], [-1.539, 7.696, 2.721], [-7.696, 7.696, 2.721], [1.539, 4.618, 2.721], [-1.539, 1.539, 2.721], [-4.618, 4.618, 2.721], [-4.618, 7.696, 2.721], [-4.618, 10.775, 2.721], [-1.539, 6.157, 3.81], [-4.618, 3.079, 3.81], [1.539, 3.079, 3.81], [1.539, 6.157, 3.81], [-1.539, 3.079, 3.81], [-4.618, 6.157, 3.81], [-4.618, 9.236, 3.81], [-7.696, 6.157, 3.81], [0.005, 3.074, 4.904], [0.002, 6.154, 4.896], [-6.16, 6.158, 4.898], [-6.159, 9.235, 4.906], [-9.234, 6.153, 4.899], [-3.076, 3.074, 4.893], [-3.079, 6.156, 4.892], [-3.082, 9.239, 4.894], [-3.082, 7.699, 5.981], [0.006, 7.691, 5.986], [-3.077, 4.613, 5.98], [-6.172, 4.622, 5.99], [0.012, 4.619, 5.998], [0.001, 1.527, 6.0], [-6.162, 7.692, 6.003], [-6.153, 10.778, 6.005], [-1.54, 7.699, 7.055], [-4.623, 4.614, 7.05], [-1.537, 4.611, 7.064], [-4.612, 7.7, 7.076], [-1.539, 1.533, 7.084], [-7.701, 7.671, 7.097], [1.55, 4.629, 7.097], [-4.62, 10.775, 7.105], [-1.55, 9.238, 8.131], [-1.541, 6.159, 8.133], [-4.607, 6.15, 8.134], [-1.546, 3.07, 8.161], [-7.692, 9.226, 8.15], [-4.604, 9.233, 8.195], [1.549, 6.177, 8.222], [-7.707, 6.131, 8.24], [-3.105, 3.117, 9.243], [-3.072, 6.109, 9.224], [0.002, 3.096, 9.233], [-0.028, 6.16, 9.264], [-3.042, 9.235, 9.292], [-6.157, 9.178, 9.259], [-6.104, 6.119, 9.266], [-0.015, 0.045, 9.402], [-0.361, 7.728, 10.936], [-3.036, 4.648, 11.01], [-3.145, 7.623, 11.004], [-0.118, 4.604, 11.019], [-6.573, 10.622, 11.021], [-5.842, 4.59, 11.05], [0.306, 1.745, 11.097], [-6.066, 7.631, 11.036], [-7.828, 5.866, 11.991], [-1.667, 2.812, 12.342], [1.481, 6.373, 12.653], [-4.66, 9.346, 12.332], [-1.213, 6.223, 12.823], [1.1, 3.655, 13.176], [-4.667, 6.221, 12.988], [-7.011, 7.629, 13.694], [-2.911, 4.58, 13.744], [-1.745, 9.235, 14.473], [0.092, 0.271, 14.44], [-2.461, 1.962, 14.654], [-6.601, 4.785, 14.008], [-1.832, 6.805, 15.178], [-6.218, 10.097, 14.924], [0.497, 5.293, 15.018], [-4.158, 8.198, 14.538], [0.291, 2.461, 15.668], [-4.391, 5.644, 15.808], [-1.757, 4.21, 15.995], [-6.244, 7.636, 16.067], [-4.002, 2.665, 16.969], [-8.765, 5.86, 16.959], [-1.624, 1.268, 16.89], [-6.499, 4.602, 16.586], [1.582, 4.279, 17.147], [-3.183, 7.583, 17.24], [-0.455, 5.985, 17.567], [-5.096, 9.345, 17.757], [-3.029, 4.953, 18.261], [-7.618, 8.125, 18.211], [-0.766, 3.316, 18.318], [-5.319, 6.577, 18.27], [2.1, 6.814, 19.296], [-2.541, 10.05, 18.935], [-2.943, 2.58, 19.422], [-7.805, 5.614, 19.321], [-2.009, 7.325, 19.499], [-6.564, 10.171, 20.284], [0.201, 5.193, 19.846], [-4.33, 8.655, 20.121], [0.54, 2.411, 20.524], [-4.442, 5.569, 20.565], [-2.009, 4.974, 20.999], [-6.413, 7.337, 20.707]]}, "structure_relaxed_in_r2scan": {"lattice_angstrom": [[3.079, 6.157, 0.0], [-9.236, 6.157, 0.0], [-2.501, 2.569, 38.746]], "species": ["Pt", "Ga", "Pt", "Pt", "Pt", "Ga", "Ga", "Pt", "Pt", "Ga", "Ga", "Ga", "Pt", "Pt", "Pt", "Pt", "Pt", "Pt", "Pt", "Pt", "Si", "Si", "Si", "Si", "Si", "Si", "Si", "Si", "C", "C", "C", "C", "C", "C", "C", "C", "Si", "Si", "Si", "Si", "Si", "Si", "Si", "Si", "C", "C", "C", "C", "C", "C", "C", "C", "Si", "Si", "Si", "Si", "Si", "Si", "Si", "Si", "C", "C", "C", "C", "C", "C", "C", "C", "Si", "Si", "Si", "Si", "Si", "Si", "Si", "Si", "C", "C", "C", "C", "C", "C", "C", "C", "Si", "Si", "Si", "Si", "Si", "Si", "Si", "Si", "C", "C", "C", "C", "C", "C", "C", "C", "Si", "Si", "Si", "Si", "Si", "Si", "Si", "Si", "C", "C", "C", "C", "C", "C", "C", "C", "Si", "Si", "Si", "Si", "Si", "Si", "Si", "Si", "C", "C", "C", "C", "C", "C", "C", "C", "Si", "Si", "Si", "Si", "Si", "Si", "Si", "Si", "C", "C", "C", "C", "C", "C", "C", "C", "Si", "Si", "Si", "Si", "Si", "Si", "Si", "Si", "C", "C", "C", "C", "C", "C", "C", "C", "Si", "Si", "Si", "Si", "Si", "Si", "Si", "Si", "C", "C", "C", "C", "C", "C", "C", "C", "Si", "Si", "Si", "Si", "Si", "Si", "Si", "Si", "Pt", "Pt", "Pt", "Pt", "Pt", "Pt", "Pt", "Pt", "Ga", "Ga", "Pt", "Ga", "Ga", "Ga", "Ga", "Pt", "Pt", "Ga", "Ga", "Pt", "Pt", "Pt", "Pt", "Pt", "Pt", "Pt", "Pt", "Ga", "Ga", "Pt", "Pt", "Ga", "Ga", "Ga", "Ga", "Pt", "Pt", "Pt", "Pt", "Pt", "Pt", "Pt", "Pt", "Ga", "Ga", "Pt", "Pt", "Ga", "Ga", "Ga", "Ga", "Pt", "Pt"], "cartesian_positions_angstrom": [[1.211, 6.688, -17.25], [-4.738, 9.612, -17.0], [-1.231, 8.141, -17.281], [-5.371, 11.986, -17.054], [-0.915, 4.832, -16.745], [1.748, 4.26, -16.462], [-3.282, 7.661, -15.96], [-6.254, 7.792, -16.389], [-5.94, 4.736, -16.081], [-0.146, 1.456, -15.453], [-3.322, 4.717, -15.6], [0.258, 7.73, -15.175], [-1.662, 9.11, -14.387], [-1.367, 3.463, -14.341], [1.538, 5.728, -14.283], [-7.579, 8.982, -14.29], [-7.668, 6.031, -14.284], [-4.638, 9.343, -14.273], [-4.675, 6.461, -14.279], [-1.584, 6.182, -14.294], [-3.071, 3.099, -12.631], [-0.004, 6.122, -12.548], [-6.143, 12.267, -12.548], [0.053, 3.066, -12.533], [-6.174, 6.176, -12.495], [-3.102, 9.276, -12.521], [-3.126, 6.211, -12.539], [-6.122, 9.233, -12.482], [0.019, 7.706, -11.499], [-3.093, 4.63, -11.482], [-0.004, 1.517, -11.463], [0.008, 4.604, -11.424], [-6.153, 4.633, -11.413], [-6.152, 10.768, -11.401], [-6.165, 7.704, -11.395], [-3.086, 7.731, -11.429], [-1.544, 1.54, -10.374], [-1.526, 7.71, -10.378], [-1.548, 4.616, -10.371], [1.539, 4.619, -10.331], [-4.609, 4.623, -10.351], [-7.709, 7.695, -10.339], [-4.614, 10.777, -10.325], [-4.615, 7.706, -10.327], [-1.539, 6.165, -9.282], [1.536, 6.167, -9.261], [-1.546, 3.078, -9.275], [-4.608, 3.08, -9.267], [1.529, 3.078, -9.249], [-7.698, 6.161, -9.247], [-4.617, 9.24, -9.24], [-4.61, 6.16, -9.254], [3.074, 6.162, -8.167], [-3.076, 3.079, -8.175], [-3.071, 6.162, -8.174], [-0.004, 6.161, -8.178], [-6.162, 9.236, -8.163], [-0.01, 3.08, -8.172], [-3.07, 9.237, -8.169], [-6.154, 6.16, -8.166], [-6.156, 7.697, -7.075], [-3.074, 4.619, -7.084], [-0.005, 1.542, -7.077], [-0.002, 7.698, -7.082], [-6.162, 10.778, -7.078], [-0.004, 4.621, -7.084], [-3.073, 7.699, -7.079], [-6.154, 4.619, -7.078], [-1.543, 1.54, -5.99], [-1.54, 4.619, -5.991], [1.536, 4.619, -5.99], [-7.698, 7.698, -5.989], [-4.615, 7.698, -5.989], [-4.614, 4.62, -5.991], [-1.538, 7.697, -5.988], [-4.618, 10.776, -5.991], [1.538, 6.158, -4.899], [-1.54, 3.08, -4.899], [-4.617, 9.238, -4.9], [-7.697, 6.158, -4.9], [-7.697, 9.237, -4.899], [-1.539, 6.157, -4.898], [-4.617, 3.08, -4.9], [-4.617, 6.158, -4.9], [-6.157, 9.236, -3.81], [0.0, 0.0, -3.81], [-3.079, 6.157, -3.81], [-3.079, 9.236, -3.81], [-6.157, 6.157, -3.81], [0.0, 3.079, -3.81], [0.0, 6.157, -3.81], [-3.079, 3.079, -3.81], [-6.157, 10.775, -2.721], [0.0, 1.539, -2.721], [-3.079, 7.696, -2.721], [-6.157, 4.618, -2.721], [-6.157, 7.696, -2.721], [0.0, 4.618, -2.721], [0.0, 7.696, -2.721], [-3.079, 4.618, -2.721], [-4.618, 7.696, -1.633], [-4.618, 10.775, -1.633], [-1.539, 4.618, -1.633], [-1.539, 7.696, -1.633], [-4.618, 4.618, -1.633], [-7.696, 7.696, -1.633], [1.539, 4.618, -1.633], [-1.539, 1.539, -1.633], [-4.618, 9.236, -0.544], [-7.696, 6.157, -0.544], [-1.539, 6.157, -0.544], [-4.618, 3.079, -0.544], [-4.618, 6.157, -0.544], [1.539, 3.079, -0.544], [1.539, 6.157, -0.544], [-1.539, 3.079, -0.544], [-3.079, 6.157, 0.544], [-3.079, 9.236, 0.544], [0.0, 3.079, 0.544], [0.0, 6.157, 0.544], [-3.079, 3.079, 0.544], [-6.157, 6.157, 0.544], [-6.157, 9.236, 0.544], [0.0, 0.0, 0.544], [-3.079, 7.696, 1.633], [-6.157, 4.618, 1.633], [0.0, 4.618, 1.633], [0.0, 7.696, 1.633], [-3.079, 4.618, 1.633], [-6.157, 7.696, 1.633], [-6.157, 10.775, 1.633], [0.0, 1.539, 1.633], [-1.539, 4.618, 2.721], [-1.539, 7.696, 2.721], [-7.696, 7.696, 2.721], [1.539, 4.618, 2.721], [-1.539, 1.539, 2.721], [-4.618, 4.618, 2.721], [-4.618, 7.696, 2.721], [-4.618, 10.775, 2.721], [-1.539, 6.157, 3.81], [-4.618, 3.079, 3.81], [1.539, 3.079, 3.81], [1.539, 6.157, 3.81], [-1.539, 3.079, 3.81], [-4.618, 6.157, 3.81], [-4.618, 9.236, 3.81], [-7.696, 6.157, 3.81], [0.005, 3.076, 4.906], [0.002, 6.155, 4.9], [-6.159, 6.158, 4.9], [-6.16, 9.234, 4.907], [-9.235, 6.153, 4.902], [-3.077, 3.072, 4.895], [-3.079, 6.158, 4.895], [-3.083, 9.24, 4.897], [-3.082, 7.7, 5.978], [0.002, 7.691, 5.986], [-3.079, 4.611, 5.975], [-6.17, 4.622, 5.989], [0.01, 4.619, 6.001], [0.002, 1.53, 5.995], [-6.16, 7.692, 6.001], [-6.151, 10.775, 6.002], [-1.544, 7.701, 7.063], [-4.622, 4.612, 7.055], [-1.544, 4.616, 7.068], [-4.609, 7.692, 7.078], [-1.54, 1.537, 7.083], [-7.702, 7.672, 7.097], [1.556, 4.626, 7.102], [-4.621, 10.771, 7.106], [-1.556, 9.238, 8.139], [-1.551, 6.164, 8.135], [-4.607, 6.146, 8.136], [-1.555, 3.071, 8.162], [-7.693, 9.224, 8.152], [-4.602, 9.225, 8.198], [1.557, 6.182, 8.217], [-7.704, 6.133, 8.233], [-3.113, 3.11, 9.25], [-3.078, 6.106, 9.238], [-0.01, 3.115, 9.22], [-0.024, 6.16, 9.234], [-3.048, 9.241, 9.294], [-6.155, 9.145, 9.255], [-6.111, 6.116, 9.253], [-0.003, 0.062, 9.405], [-0.384, 7.661, 10.975], [-3.071, 4.624, 11.012], [-3.183, 7.661, 11.021], [-0.135, 4.638, 11.007], [-6.586, 10.597, 11.013], [-5.918, 4.618, 11.084], [0.359, 1.82, 11.132], [-6.06, 7.606, 11.06], [-7.888, 5.891, 11.992], [-1.669, 2.833, 12.291], [1.533, 6.387, 12.605], [-4.706, 9.359, 12.326], [-1.091, 6.184, 12.916], [1.089, 3.66, 13.136], [-4.69, 6.188, 12.964], [-7.02, 7.64, 13.694], [-2.879, 4.621, 13.722], [-1.734, 9.256, 14.448], [0.081, 0.303, 14.452], [-2.473, 1.98, 14.604], [-6.609, 4.764, 13.982], [-1.827, 6.825, 15.216], [-6.226, 10.132, 14.908], [0.516, 5.3, 14.993], [-4.162, 8.168, 14.493], [0.261, 2.477, 15.68], [-4.352, 5.6, 15.822], [-1.757, 4.24, 16.001], [-6.212, 7.666, 16.048], [-3.942, 2.718, 16.926], [-8.772, 5.873, 16.969], [-1.64, 1.268, 16.854], [-6.491, 4.644, 16.568], [1.578, 4.273, 17.13], [-3.178, 7.603, 17.225], [-0.44, 5.991, 17.571], [-5.1, 9.362, 17.695], [-3.028, 4.968, 18.314], [-7.6, 8.143, 18.219], [-0.786, 3.309, 18.293], [-5.325, 6.591, 18.254], [2.073, 6.809, 19.276], [-2.539, 10.048, 18.894], [-2.957, 2.573, 19.422], [-7.799, 5.597, 19.319], [-2.029, 7.341, 19.485], [-6.532, 10.162, 20.257], [0.223, 5.148, 19.827], [-4.349, 8.652, 20.036], [0.559, 2.399, 20.497], [-4.424, 5.545, 20.567], [-1.969, 5.016, 21.019], [-6.388, 7.29, 20.716]]}}], "notes_on_the_results": {"notes": ["the search could add or remove atoms at the chemical potentials given, as if from a reservoir, and the interface energy includes what that gained; had the two crystals been their only source, with pure elements left over, the same cells would give 0.99 J/m², or less if those elements reacted in turn"]}, "run_times": ["structure search with the learned potential PET-MAD (241 atoms): 1,021 s on 16 vCPUs (AMD EPYC).", "r²SCAN relaxation in our DFT code (241 atoms): 984 s on 16 vCPUs (Intel Xeon).", "r²SCAN single point in our DFT code (241 atoms): 716 s on 16 vCPUs (AMD EPYC)."]}